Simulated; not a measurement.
{"formula": "FeRh15Ir4", "space_group": "P4/mmm", "property": "electric field gradients and quadrupole couplings", "method": {"name": "r²SCAN", "program": "dft", "known_error": "In our tests on 74 crystals, none a known magnet or with a U, 83 quadrupole couplings lay typically 10% from the measured ones, but small ones can be far off, and in four salts with nearly degenerate d orbitals Fe's Mössbauer splittings were mostly 1.6 to 3 times too large."}, "notes": ["Spin–orbit coupling is left out, which can move the gradients at and beside Ir. In our tests it moved some heavy elements' by next to nothing, and Bi's in Bi₂Se₃ by over half.", "The gradients are those of the magnetic state, whose order, uneven filling of the orbitals or slight distortion can give a site a gradient or an asymmetry that the structure's symmetry forbids.", "The remaining notes are on the crystal's structure and ground state.", "r²SCAN puts the magnetic metals Cr, Fe and Co too low in energy beside many of their compounds, so one that has been made can seem unstable, most of all where that element is among its competing phases.", "r²SCAN can give a metal moments that are too large, or that the real one lacks, and can choose the wrong order."], "caution": "Some of these results are doubtful; see the notes after them.", "values": {"sites": null}, "structure": {"cell": {"a": 3.803, "c": 19.024}, "sites": [["Fe", "1a", 0, 0, 0], ["Rh", "1c", 0.5, 0.5, 0], ["Rh", "2e", 0, 0.5, 0.5], ["Rh", "2h", 0.5, 0.5, 0.1995], ["Rh", "2h", 0.5, 0.5, 0.3994], ["Rh", "4i", 0, 0.5, 0.0992], ["Rh", "4i", 0, 0.5, 0.2992], ["Ir", "2g", 0, 0, 0.1989], ["Ir", "2g", 0, 0, 0.4001]], "relaxed_in": "r²SCAN", "starting_structure": "a calculated one from the Alexandria database"}, "ground_state": {"method": "r²SCAN", "program": "dft", "energy_above_hull_meV_per_atom": 18, "magnetic_order": "antiferromagnetic"}, "notes_on_the_results": {"notes": ["The gradients are for atoms at rest. Vzz is the tensor's principal value of largest size, in 10²¹ V/m², and η its asymmetry. C_Q is the size of eQVzz/h, for ¹⁹¹Ir, which has spin 3/2 and Q = +816 mb (Stone, IAEA, INDC(NDS)-0833, 2021). A site's number counts its element's sites in the structure's order. None is given as a value, since a gradient at Ir didn't settle.", "The gradient at Ir1 didn't settle, since its Vzz of about −0.46 changes by 0.15 on a coarser mesh of k-points.", "The gradient at Ir2 didn't settle, since its Vzz of about +0.38 changes by 0.25 on a coarser mesh of k-points.", "Vzz at other sites: Fe −0.60, Rh1 −0.75, Rh2 +0.38 to +0.59, Rh3 +0.51, Rh4 +0.70, Rh5 −0.46 to −0.35, Rh6 +0.44 to +0.55. Vzz at Rh2, Rh3, Rh5 and Rh6 is unsure, since it changes much with the k-points.", "At another element's site that isn't called unsure, a coarser mesh of k-points may change the gradient by up to a quarter, or by 0.04 × 10²¹ V/m² where it is small."]}, "run_times": {"this_property": ["r²SCAN single point with electric field gradients (40 atoms, 180 k-points, spin-polarised, 800 eV cutoff): 5.8 min on 32 vCPUs (Intel Xeon).", "r²SCAN single point with electric field gradients (40 atoms, 108 k-points, spin-polarised, 800 eV cutoff): 8.1 min on 16 vCPUs (Intel Xeon).", "Together these used 5.3 vCPU-hours."]}}